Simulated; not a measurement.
{"formula": "Ta2Pt9Ag", "space_group": "P4/mmm", "property": "plasma frequency and Fermi velocity", "method": {"name": "r²SCAN", "program": "The DFT code and BoltzTraP2 26.3.1", "known_error": "In our tests on 28 metals, its plasma frequencies missed the measured ones by 13% in the median and were mostly too high, most of all in the magnets Fe and FeSn, at 1.7 and 2.6 times the measured."}, "notes": ["BoltzTraP2 interpolated the bands from 288 irreducible k-points. The sums over the Fermi surface are at 300 K, without spin–orbit coupling. The plasma frequency is Drude's, unscreened. All electrons are taken to have one mean free path λ, which isn't calculated. Correlations that make electrons heavier are left out."], "structure": {"cell": {"a": 3.984, "c": 11.829}, "sites": [["Ta", "2g", 0, 0, 0.3252], ["Pt", "1c", 0.5, 0.5, 0], ["Pt", "2e", 0, 0.5, 0.5], ["Pt", "2h", 0.5, 0.5, 0.3374], ["Pt", "4i", 0, 0.5, 0.1742], ["Ag", "1a", 0, 0, 0]], "relaxed_in": "r²SCAN", "starting_structure": "a calculated one from the Alexandria database"}, "values": {"plasma_frequency_eV": 3.07, "rms_fermi_velocity_1e5_m_per_s": 3.66, "resistivity_times_mean_free_path_1e-16_ohm_m2": 21.3, "lowest_plasma_frequency_eV": 2.58, "highest_plasma_frequency_eV": 3.29, "resistivity_times_mean_free_path_along_best_axis_1e-16_ohm_m2": 19.3, "resistivity_times_mean_free_path_along_worst_axis_1e-16_ohm_m2": 26.6}, "ground_state": {"method": "r²SCAN", "program": "dft", "energy_above_hull_meV_per_atom": 0, "magnetic_order": "none"}, "notes_on_the_results": {"notes": ["The plasma frequency is 3.29 eV in the ab plane and 2.58 along c, with a root mean square of 3.07. On their own k-mesh, these sums have 0.42 states per eV and atom at the Fermi level.", "The resistivity times λ is 19.3 × 10⁻¹⁶ Ω m² in the ab plane and 26.6 along c, with a harmonic mean of 21.3."]}, "run_times": {"this_property": ["r²SCAN single point with band energies (12 atoms, 256 k-points, bands at 50 k-points): 21 s on 4 vCPUs (AMD EPYC).", "r²SCAN single point with band energies, 4 runs (12 atoms, 256 k-points): from 13 s (bands at 126 k-points) to 25 s (bands at 320 k-points) on 16 vCPUs (AMD EPYC), summing to 77 s.", "BoltzTraP2, band interpolation and Boltzmann transport, 3 runs (12 atoms, 9 bands): from 4 s (50 irreducible k-points) to 5 s (288 irreducible k-points) on 4 vCPUs (AMD EPYC), summing to 13 s.", "Together these used 23 vCPU-minutes."]}}